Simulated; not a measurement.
{"formula": "MgCrF6", "space_group": "R-3", "property": "infrared spectrum", "method": {"name": "PBEsol+U (U = 2.8 eV on Cr), from the harmonic vibrations at Γ and the Born charges", "program": "dft", "known_error": "In our tests of r²SCAN on 200 measured infrared and Raman lines of 41 crystals, half of the frequencies were within 1.6% and nine in ten within 7%, soft ones worst, but no intensity was compared with a measurement; none of those tests was in PBEsol+U."}, "notes": ["By symmetry, the optical modes are 3Ag + 3Eg, seen in Raman spectra alone; and 4Au + 4Eu, seen in infrared spectra alone.", "The lines are at their harmonic, transverse frequencies. Stability away from Γ wasn't calculated. Only some are described one by one, mostly the strongest. Intensities are areas, averaged over directions and for a mole of the formula as it's written. A relative one has the largest as 100, and is null where symmetry forbids the line. Brackets give the direction of the field that is absorbed. Only the main shares of the kinetic energy are given. A line with no motion named may still stretch bonds.", "The remaining notes are on the crystal's structure and ground state.", "In our tests on five chlorides and bromides, the gap in r²SCAN with a U was up to 1.5 eV too narrow. We have tested no fluoride, whose gap may be several eV too narrow.", "r²SCAN+U can choose the wrong magnetic order, or give one to a crystal that really has none."], "structure": {"cell": {"a": 5.018, "c": 13.209}, "sites": [["Mg", "3a", 0, 0, 0], ["Cr", "3b", 0, 0, 0.5], ["F", "18f", 0.0164, 0.3966, 0.2468]], "relaxed_in": "r²SCAN+U (U = 1 eV on Cr)", "starting_structure": "a measured one from the Crystallography Open Database"}, "values": {"infrared_active_lines": 8, "strongest_line_cm-1": 586, "its_intensity_km_per_mol": 1372, "total_intensity_km_per_mol": 3272, "highest_polar_longitudinal_frequency_cm-1": 711, "lines": [{"frequency_cm-1": 98, "symmetry": "Eg", "relative_intensity": null, "raman_active": true, "kinetic_energy": "F 100%"}, {"frequency_cm-1": 178, "symmetry": "Eu (⊥ c)", "relative_intensity": 6, "raman_active": false, "kinetic_energy": "F 95%"}, {"frequency_cm-1": 222, "symmetry": "Au (∥ c)", "relative_intensity": 6, "raman_active": false, "kinetic_energy": "F 81%, Mg 19%"}, {"frequency_cm-1": 268, "symmetry": "Au (∥ c)", "relative_intensity": 16, "raman_active": false, "kinetic_energy": "F 69%, Mg 16%"}, {"frequency_cm-1": 271, "symmetry": "Eu (⊥ c)", "relative_intensity": 32, "raman_active": false, "kinetic_energy": "F 47%, Mg 41%"}, {"frequency_cm-1": 390, "symmetry": "Au (∥ c)", "relative_intensity": 10, "raman_active": false, "kinetic_energy": "Mg 51%, F 30%, Cr 18%"}, {"frequency_cm-1": 397, "symmetry": "Eu (⊥ c)", "relative_intensity": 18, "raman_active": false, "kinetic_energy": "Mg 43%, F 38%, Cr 20%"}, {"frequency_cm-1": 586, "symmetry": "Au (∥ c)", "relative_intensity": 51, "raman_active": false, "kinetic_energy": "F 60%, Cr 40%", "motion": "stretches Cr–F"}, {"frequency_cm-1": 586, "symmetry": "Eu (⊥ c)", "relative_intensity": 100, "raman_active": false, "kinetic_energy": "F 61%, Cr 39%", "motion": "stretches Cr–F"}, {"frequency_cm-1": 640, "symmetry": "Ag", "relative_intensity": null, "raman_active": true, "kinetic_energy": "F 100%", "motion": "stretches Cr–F"}], "all_absorbing_lines_cm-1": [178, 222, 268, 271, 390, 397, 586, 586], "their_relative_intensities": [6, 6, 16, 32, 10, 18, 51, 100]}, "ground_state": {"method": "r²SCAN+U", "program": "dft", "energy_above_hull_meV_per_atom": 0, "magnetic_order": "ferromagnetic"}, "notes_on_the_results": {"notes": ["Perturbation theory here doesn't take r²SCAN+U with spin, so the crystal was relaxed again in PBEsol+U, with a U of 2.8 eV on Cr. These results are for that crystal, and the structure that is given is the one from which it began. The new cell is 3.4% larger, and its gap on the k-mesh is 0.93 eV.", "The Born charges, as means over directions and each element's atoms, are 2.57 for Mg, 3.96 for Cr and −1.09 for F."]}, "run_times": {"this_property": ["PBEsol+U single point, 6 runs (8 atoms, spin-polarised): from 2 s (4×4×4 k-mesh, light settings) to 23 s (8×8×8 k-mesh) on 4 vCPUs (AMD EPYC), summing to 53 s.", "PBEsol+U search for the lowest filling of the orbitals, 2 runs (8 atoms, 3×3×3 k-mesh, spin-polarised, light settings): 2 to 13 s each on 4 vCPUs (AMD EPYC).", "PBEsol+U relaxation (8 atoms, 6×6×6 k-mesh, spin-polarised, 8 steps): 36 s on 4 vCPUs (AMD EPYC).", "PBEsol+U single point with band energies (8 atoms, 432 k-points, bands at 247 k-points, spin-polarised): 12 s on 16 vCPUs (AMD EPYC).", "PBEsol+U single point with band energies (8 atoms, 432 k-points, bands at 28 k-points, spin-polarised): 21 s on 4 vCPUs (AMD EPYC).", "PBEsol+U DFPT Γ-point phonons, permittivity and Born charges with their ground state (8 atoms, 6×6×6 k-mesh, 6×6×6 k-mesh for the field's response in a reduced basis, spin-polarised): 2.8 min on 16 vCPUs (AMD EPYC).", "Together these used 56 vCPU-minutes."]}}